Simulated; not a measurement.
{"formula": "Ac2NiO4", "space_group": "I4/mmm", "property": "relaxed structure and formation energy", "method": {"name": "r²SCAN+U (U = 2.4 eV on Ni)", "program": "dft", "known_error": "On oxides and halides with a U in our tests, it missed measured formation enthalpies by 0.03 eV per atom and volumes by 1% on average."}, "notes": ["A learned potential took the relaxation's first steps, and DFT finished it. No distortion of lower symmetry was looked for, except any that an order of spins or orbitals brings, so the crystal may be unstable against one.", "The values with spin–orbit coupling rest on a further run, with no atom moved and the spins started along c. All the others leave it out.", "The hull is built from a list of measured and predicted phases of these elements, in the same method. Most of those were relaxed by a learned potential and then loosely by DFT, which in a few left the potential's cell as it was.", "The energies of the metals with a U, and of O₂, F₂ and Cl₂, each have a shift that is fitted to measured formation enthalpies.", "A label such as O1 counts that element's sites, in the structure's order.", "The formation energy is relative to Ni's fitted energy, fcc Ac and O₂'s fitted energy.", "Actinium has no stable isotope, so this crystal is radioactive.", "Its gap is called direct or indirect in the zone of the magnetic cell, which is twice as large as the crystal's primitive cell and folds its bands.", "In our tests on oxides of divalent Mn or Ni, the gap in r²SCAN with a U was mostly too narrow, by up to 1.8 eV.", "r²SCAN+U can choose the wrong magnetic order, or give one to a crystal that really has none."], "values": {"formation_energy_eV_per_atom": -3.008, "energy_above_hull_meV_per_atom": 0, "band_gap_eV": 2.16, "gap_is_direct": false, "least_direct_gap_eV": 2.61, "density_g_per_cm3": 9.38, "volume_Å3_per_atom": 14.59, "magnetic_order": "antiferromagnetic", "kind_of_order_is_decided_in_this_method": true, "net_moment_μB_per_formula_unit": 0.0, "formation_energy_with_spin_orbit_eV_per_atom": -3.004, "band_gap_with_spin_orbit_eV": 2.19, "dimensions_of_bonding": 3, "is_polar": false, "nearest_neighbours_Å": {"Ni–O": 1.97, "Ac–O": 2.5}, "neighbours": {"Ni": "6 O (4 at 1.97 and 2 at 2.28 Å) [NiO₆ octahedron, uneven bonds]", "Ac": "9 O (1 at 2.50, 4 at 2.66 and 4 at 2.84 Å)", "O1": "2 Ni at 1.97 Å (180° apart) and 4 Ac at 2.66 Å", "O2": "1 Ni at 2.28 Å and 5 Ac (1 at 2.50 and 4 at 2.84 Å)"}, "shortest_distances_of_other_pairs_Å": {"Ni–Ac": 3.31, "Ac–Ac": 3.56, "Ni–Ni": 3.95}, "lowest_mixture_of_other_formulas": [{"formula": "Ac2O3", "space_group": "P-3m1", "share_of_atoms": 0.714, "formation_energy_eV_per_atom": -3.688, "structure_is_from": "the Materials Project"}, {"formula": "NiO", "space_group": "Fm-3m", "share_of_atoms": 0.286, "formation_energy_eV_per_atom": -1.234, "structure_is_from": "the Materials Project"}], "energy_above_that_mixture_meV_per_atom": -21}, "structure": {"cell": {"a": 3.947, "c": 13.11}, "sites": [["Ni", "2a", 0, 0, 0], ["Ac", "4e", 0, 0, 0.3643], ["O", "4c", 0, 0.5, 0], ["O", "4e", 0, 0, 0.1737]], "relaxed_in": "r²SCAN+U (U = 2.4 eV on Ni)", "before_relaxation": {"source": "a calculated one from the Alexandria database", "space_group": "I4/mmm", "cell": {"a": 3.974, "c": 13.133}, "sites": [["Ni", "2a", 0, 0, 0], ["Ac", "4e", 0, 0, 0.3641], ["O", "4c", 0, 0.5, 0], ["O", "4e", 0, 0, 0.1749]]}}, "notes_on_the_results": {"notes": ["Through its 6 O, Ni shares faces with 8 Ac, and corners with 4 Ni (Ni–O–Ni 180°) and 2 Ac. Through its 9 O, Ac shares faces with 4 Ni and 5 Ac, edges with 4 Ac, and corners with 1 Ni and 8 Ac.", "Another structure of this formula, one built by analogy in space group Cmce, is level with the crystal, and has nearly the same volume.", "Occupations of the d shells' natural orbitals, out of 1 for each spin, with U = 2.4 eV on Ni: Ni, majority 0.99 × 5 and minority 0.99 × 3, 0.21, 0.14."]}, "run_times": {"relaxation_and_ground_state": ["The learned potential PET-OMat, first guess at the structure, which DFT may not use (7 atoms): 8 s on 4 vCPUs (AMD EPYC).", "r²SCAN+U single point, 9 runs: from 6 s (7 atoms, 147 k-points, light settings) to 33 s (7 atoms, 512 k-points, spin-polarised) on 4 vCPUs (AMD EPYC), summing to 2.5 min.", "r²SCAN+U single point, 2 runs (14 atoms, spin-polarised): 9 s (100 k-points, light settings) and 17 s (200 k-points) on 16 vCPUs (AMD EPYC).", "r²SCAN+U relaxation (7 atoms, 243 k-points, spin-polarised, 7 steps): 66 s on 4 vCPUs (AMD EPYC).", "r²SCAN+U relaxation (14 atoms, 48 k-points, spin-polarised, 6 steps): 34 s on 16 vCPUs (AMD EPYC).", "r²SCAN+U single point with band energies, 2 runs (14 atoms, 200 k-points, spin-polarised): 16 s (bands at 13 k-points) and 21 s (bands at 59 k-points) on 16 vCPUs (AMD EPYC).", "r²SCAN+U single point with band energies (14 atoms, 36 k-points, bands at 11 k-points, spin-polarised): 26 s on 4 vCPUs (AMD EPYC).", "r²SCAN+U+SOC single point with band energies (14 atoms, 36 k-points, bands at 11 k-points): 50 s on 16 vCPUs (AMD EPYC).", "Together these used 56 vCPU-minutes."]}}